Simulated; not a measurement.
{"formula": "Cu5Au2", "space_group": "C2/m", "property": "Mössbauer parameters", "of": {"nucleus": "197Au"}, "method": {"name": "r²SCAN", "program": "dft", "known_error": "Those of linear gold(I) were 11 to 38% too small, and those of square-planar gold(III) up to 1.9 mm/s off, most of all where the measured one is near zero."}, "notes": ["Spin–orbit coupling is left out, which can move the gradients at and beside Au. In our tests it moved some heavy elements' by next to nothing, and Bi's in Bi₂Se₃ by over half.", "The line was fitted to shifts from −1.47 to +2.45 mm/s, so one outside that range may be further off."], "values": {"sites": {"Au": {"isomer_shift_mm_per_s": null, "quadrupole_splitting_mm_per_s": 0.35, "Vzz_1e21_V_per_m2": 3.28, "asymmetry": 0.1, "Vzz_axis": "along b"}}}, "structure": {"cell": {"a": 8.427, "b": 3.704, "c": 6.021, "beta": 98.12}, "sites": [["Cu", "2a", 0, 0, 0], ["Cu", "4i", 0.1462, 0, 0.428], ["Cu", "4i", 0.2881, 0, 0.8568], ["Au", "4i", 0.4251, 0, 0.2768]], "relaxed_in": "r²SCAN", "starting_structure": "a calculated one from the Alexandria database"}, "ground_state": {"method": "r²SCAN", "program": "dft", "energy_above_hull_meV_per_atom": 10, "magnetic_order": "none"}, "notes_on_the_results": {"notes": ["The parameters are for atoms at rest. Velocities are for the γ ray of 77.3 keV. The splitting has the sign of eQVzz, for the ground level's tabulated quadrupole moment Q of +547 mb (Stone, IAEA, INDC(NDS)-0833, 2021).", "At Au the isomer shift comes out as +2.58 mm/s.", "At Au, a coarser mesh of k-points changes the quadrupole splitting by 0.02 mm/s.", "By Löwdin's projections in the DFT code, Au's d orbitals hold 9.75 electrons, and dxy + dx²−y² − (dxz + dyz)/2 − dz² is 0.00, with z along the axis of Vzz. These counts move charge from anions to cations, so they compare only between sites with like neighbours, and to about 0.03 electron. A positive imbalance makes Vzz more positive, but uneven p orbitals, which aren't counted, often outweigh it.", "The isomer shift is against a source in Pt, from the density at the nucleus by a straight line that is fitted to the measured shifts of 12 sites. It misses those by nearly a fifth of their range, so the shift isn't given as a value."]}, "run_times": {"this_property": ["r²SCAN single point with electric field gradients (7 atoms, 4,608 k-points): 34 s on 16 vCPUs (Intel Xeon).", "r²SCAN single point with electric field gradients on a coarser k-mesh as a check (7 atoms, 2,160 k-points): 2.2 min on 4 vCPUs (Intel Xeon).", "r²SCAN single point (7 atoms, 960 k-points): 54 s on 4 vCPUs (AMD EPYC).", "Together these used 22 vCPU-minutes."]}}